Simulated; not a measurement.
{"film": "amorphous In–Ga–Zn oxide (In:Ga:Zn = 2:3:1)", "defect": "one added H", "method": "Plane-wave PAW DFT in VASP 6.6.1, with the potentials In_d, Ga_d_GW, Zn, O and H, at 450 eV, in a periodic amorphous cell of about 72 metal atoms, made self-consistent at the one k-point (¼, ¼, ¼). Each run begins with a rough one in PBEsol, which in a charged cell gives a BRMIX warning, as it starts from neutral atoms. Every run is a single point at a structure that r²SCAN relaxed in our DFT code, in a cell that a learned potential had quenched. A defect's structure is a minimum from a search about one site. It needn't be the lowest there, nor its charge the stable one. The cell has one defect for about 100 O, and a uniform background cancels any charge. Its O are matched to the perfect film's by the least movement, which also names any vacant site, and a distance from the defect is from the nearest of that site and its H. r²SCAN and LAK are meta-GGAs, and HSE06 is a screened hybrid. A quadrupole coupling, as NMR sees it, is C_Q = eQV_zz/h, where V_zz is the largest principal value in size of the electric field gradient at the nucleus, with the atoms at rest and no spin. η is that tensor's asymmetry, from 0 to 1, and near 1 the sign of C_Q means little. Q is 2.85783 for ²H, −25.58 for ¹⁷O, 772 for ¹¹⁵In, 107 for ⁷¹Ga and 122 for ⁶⁷Zn, in mb (Pyykkö, Mol. Phys. 116, 1328, 2018), the last good to 8%. The cores are frozen, so their polarisation is left out. The atoms described are any H, any hydroxyl's O, the nearest metal to any H on metal and, where electrons are trapped, the nearby metal or pair of metals whose spheres gain most s electrons in r²SCAN. Beside an H, those must also match the metals that hold the electrons in our DFT code. If that leaves no O or no metal, the most changed one is added, which is that within 4 Å whose 1s level the defect moves most, up or down. In, Ga and Zn count as bonded to O within 2.65, 2.35 and 2.5 Å, and to H within 2.45, 2.2 and 2.25, and H to O within 1.3.", "film's_making": "The film is modelled by 8 cubic, periodic and stoichiometric cells of 174 atoms, with no surface and no hydrogen of their own. A learned potential cooled each from a melt, at 10 K/ps from 1,900 to 700 K, at no pressure. r²SCAN relaxed the cells to zero pressure, though a cube keeps a shear stress of about 1 GPa, and aged them: it put a vacancy (neutral, and +2) or a proton at each O, or a hydride beside each metal atom, relaxed, undid that and relaxed again, and kept any form that was over 0.04 eV lower with no O–O or metal–metal bond. A wider search can still find lower ones. A sputtered or ALD film isn't made so, and its structure may differ.", "known_errors": "Against PySCF's r²SCAN with all electrons in 11 small molecules, the gradients at In, Ga and Zn were on average 10 to 12% too small with the usual potentials, and 2 to 4% with semicore ones, which free the next s and p shells. With either they were about 4% too small at O, and 3% too large at H. In four cells of amorphous InGaZnO₄, semicore potentials raised In's by 10%, Ga's by 9% and Zn's by 4%. No value here is corrected for that. In five defects' cells with the usual potentials, a cutoff of 600 eV or four k-points moved an element's in r²SCAN by under 1% on average. No larger cell was tried, and no second code has repeated a film.", "lab_check": "Against seven measured couplings of Zn, Ga and O in crystalline oxides and hydroxides, r²SCAN's median miss was 20%, which misses our bar of 15%, LAK's 20% and HSE06's 18%. r²SCAN's were 20 to 26% too small at three Ga, 43% at the one Zn, and up to 17% too large at three O. With semicore potentials, which we tried afterwards, its median miss was 18%. We found none at In or H, or in a film.", "series": "Quadrupole couplings: added H atoms in amorphous In–Ga–Zn oxide (In:Ga:Zn = 2:3:1)", "cell": {"name": "cell 2, site 132", "atoms_with_no_defect": "In24 Ga36 Zn12 O102", "side_Å": 12.98, "film's_density_g/cm³": 5.81}, "charge": "+1", "hydrogen_is": "a hydroxyl", "atoms_within_4_Å_of_the_defect_or_described_below,_by_their_numbers_in_this_cell,_xyz_in_Å": "H 174: 0.00 0.00 0.00; O 101: 0.09 0.82 -0.57; O 81: -0.55 -1.25 1.02; Ga 56: -0.70 0.47 -2.20; O 97: 2.53 -0.22 0.36; In 3: -0.41 2.50 0.77; O 134: 0.59 1.29 2.34; O 168: -2.13 1.24 1.37; O 132: -2.36 -0.18 -1.72; In 2: -1.08 -0.03 2.74; Zn 64: -3.01 -0.08 0.17; Ga 34: 2.28 0.70 1.93; Ga 51: 0.41 -2.63 1.73; O 162: 0.01 -0.81 -3.33; O 144: 1.63 -2.69 -1.42; Zn 71: -2.02 -2.91 0.20; O 150: 2.57 0.66 -2.52; In 4: 1.97 -1.29 -2.89; Ga 43: 3.57 0.60 -0.92; O 74: -0.35 2.01 -3.18; O 170: -1.30 3.54 -0.79; In 23: 3.22 -2.29 -0.08", "about_this_form": ["The film doesn't go back once this defect is undone, so its changes include a lasting rearrangement."], "nuclei": [{"nucleus": "²H of atom 174", "is": "a hydroxyl's H", "neighbours_(and_how_many_O_each_metal_has)": "nearest O at 1.000 and 1.71 Å; its O has Ga at 1.85 Å (4 O), In at 2.21 Å (6 O)", "C_Q_MHz": {"r²SCAN": 0.192, "LAK": 0.19, "HSE06": 0.193}, "η": {"r²SCAN": 0.14, "LAK": 0.14, "HSE06": 0.14}}, {"nucleus": "¹⁷O of atom 101", "is": "a hydroxyl's O", "neighbours_(and_how_many_O_each_metal_has)": "Ga at 1.85 Å (4 O), In at 2.21 Å (6 O); H at 1.000 Å", "from_the_defect_Å": 1.0, "in_the_perfect_film": "Ga at 1.79 Å (4 O), In at 2.06 Å (6 O)", "moved_from_there_Å": 0.23, "in_the_perfect_film_in_r²SCAN": {"C_Q_MHz": -5.71, "η": 0.92}, "C_Q_MHz": {"r²SCAN": 6.5, "LAK": 6.37, "HSE06": 6.64}, "η": {"r²SCAN": 0.41, "LAK": 0.49, "HSE06": 0.4}}, {"nucleus": "¹¹⁵In of atom 3", "is": "the most changed metal within 4 Å", "neighbours": "O at 2.08, 2.16, 2.21, 2.21, 2.22 and 2.22 Å; nearest metal In at 3.28 Å", "from_the_defect_Å": 2.65, "in_the_perfect_film": "O at 2.06, 2.09, 2.17, 2.21, 2.22 and 2.31 Å; nearest metal Ga at 3.26 Å", "moved_from_there_Å": 0.08, "in_the_perfect_film_in_r²SCAN": {"C_Q_MHz": 201, "η": 0.94}, "C_Q_MHz": {"r²SCAN": -108, "LAK": -107, "HSE06": -114}, "η": {"r²SCAN": 0.56, "LAK": 0.56, "HSE06": 0.57}}], "other_atoms_within_4_Å": {"columns": "the atom (and its neighbours), its distance from the defect in Å, C_Q in MHz in the perfect film in r²SCAN, the same here in r²SCAN, LAK and HSE06, and η here in r²SCAN", "rows": ["O 81 (InGaZn, was InGa2) 1.71 4.18 3.32 3.15 3.46 0.72", "Ga 56 (4 O) 2.35 22.1 16.9 16.8 17.5 0.40", "O 97 (InGa2) 2.56 5.55 5.23 4.89 5.43 0.23", "O 134 (In2Ga2) 2.74 2.31 2.45 2.35 2.55 0.77", "O 168 (In2GaZn) 2.82 2.94 1.89 1.84 1.86 0.53", "O 132 (InGaZn) 2.93 5.45 5.51 5.14 5.71 0.21", "In 2 (5 O) 2.94 -205 235 231 247 0.88", "Zn 64 (4 O) 3.02 3.0 -3.7 -3.9 -3.8 0.86", "Ga 34 (4 O) 3.07 -22.8 -15.7 -15.7 -16.3 0.84", "Ga 51 (4 O) 3.17 15.7 21.2 21.1 22.2 0.39", "O 162 (InGa2) 3.42 6.57 6.46 6.10 6.63 0.08", "O 144 (In3) 3.46 -4.09 3.86 3.60 4.00 0.95", "Zn 71 (5 O, was 4 O) 3.55 22.4 17.4 17.9 17.8 0.77", "O 150 (InGa2) 3.66 5.63 5.38 5.01 5.55 0.05", "In 4 (4 O) 3.73 -191 -177 -174 -186 0.61", "Ga 43 (4 O) 3.73 -23.1 -20.1 -20.2 -21.2 0.57", "O 74 (Ga3) 3.78 6.08 5.85 5.48 6.04 0.42", "O 170 (In2Ga) 3.86 4.17 4.83 4.46 5.08 0.41", "In 23 (5 O) 3.95 198 -208 -205 -222 0.91"]}, "run_times": ["r²SCAN ground state, with core levels and field gradients, in VASP, 2 runs (174 to 175 atoms): 697 to 900 s each on 16 vCPUs (AMD EPYC).", "LAK ground state, with core levels and field gradients, in VASP (175 atoms): 578 s on 16 vCPUs (AMD EPYC).", "HSE06 ground state, with core levels and field gradients, in VASP (175 atoms): 2,504 s on 16 vCPUs (AMD EPYC)."]}